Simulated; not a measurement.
{"formula": "Ca2CoPt3Si4", "space_group": "P-4m2", "property": "electric field gradients and quadrupole couplings", "method": {"name": "r²SCAN", "program": "dft", "known_error": "These runs use the DFT code's usual PAW data, as the ground state did."}, "notes": ["The gradients are for atoms at rest. Vzz is the tensor's principal value of largest size. A coupling is the size of eQVzz/h, for the isotope's tabulated quadrupole moment Q (Stone, IAEA, INDC(NDS)-0833, 2021). A site's number counts its element's sites in the structure's order.", "Spin–orbit coupling is left out, which can move the gradients at and beside Pt. In our tests it moved some heavy elements' by next to nothing, and Bi's in Bi₂Se₃ by over half.", "The gradients are those of the magnetic state, whose order, uneven filling of the orbitals or slight distortion can give a site a gradient or an asymmetry that the structure's symmetry forbids. Where it makes a site's atoms differ, the largest is given. An NQR line leaves out the hyperfine field of that order, which would split it.", "The remaining notes are on the crystal's structure and ground state.", "r²SCAN puts the magnetic metals Cr, Fe and Co too low in energy beside many of their compounds, so one that has been made can seem unstable, most of all where that element is among its competing phases.", "r²SCAN can give a metal moments that are too large, or that the real one lacks, and can choose the wrong order."], "caution": "Some of these results are doubtful; see the notes after them.", "values": {"sites": {"Ca": {"Vzz_1e21_V_per_m2": 1.11, "asymmetry": 0.01, "isotope": "43Ca", "quadrupole_coupling_size_MHz": 1.09, "highest_NQR_line_MHz": 0.234}, "Co": {"Vzz_1e21_V_per_m2": -3.11, "asymmetry": 0.0, "isotope": "59Co", "quadrupole_coupling_size_MHz": 31.6, "highest_NQR_line_MHz": 6.77}, "Pt1": {"Vzz_1e21_V_per_m2": 11.8, "asymmetry": 0.0, "Vzz_axis": "along c"}, "Pt2": {"Vzz_1e21_V_per_m2": -5.02, "asymmetry": 0.2, "Vzz_axis": "along c (towards a neighbouring Si)"}, "Si1": {"Vzz_1e21_V_per_m2": -2.91, "asymmetry": 0.0}, "Si2": {"Vzz_1e21_V_per_m2": -3.12, "asymmetry": 0.0}, "Si3": {"Vzz_1e21_V_per_m2": -0.29, "asymmetry": 0.67}}}, "structure": {"cell": {"a": 4.115, "c": 9.954}, "sites": [["Ca", "2g", 0, 0.5, 0.2471], ["Co", "1a", 0, 0, 0], ["Pt", "1b", 0.5, 0.5, 0], ["Pt", "2g", 0, 0.5, 0.6298], ["Si", "1c", 0.5, 0.5, 0.5], ["Si", "1d", 0, 0, 0.5], ["Si", "2g", 0, 0.5, 0.8763]], "relaxed_in": "r²SCAN", "starting_structure": "a calculated one from the Alexandria database"}, "ground_state": {"method": "r²SCAN", "program": "dft", "energy_above_hull_meV_per_atom": 22, "magnetic_order": "antiferromagnetic"}, "notes_on_the_results": {"notes": ["By Löwdin's projections in the DFT code, Pt1's d orbitals hold 8.97 electrons, and dxy + dx²−y² − (dxz + dyz)/2 − dz² is −0.12, with z along the axis of Vzz; Pt2's d orbitals hold 8.97 electrons, and dxy + dx²−y² − (dxz + dyz)/2 − dz² is −0.05, with z along the axis of Vzz. These counts move charge from anions to cations, so they compare only between sites with like neighbours, and to about 0.03 electron. A positive imbalance makes Vzz more positive, but uneven p orbitals, which aren't counted, often outweigh it.", "The gradient at Pt1 and Pt2 is what is left of large parts that cancel.", "At Ca, Co, Si1, Si2 and Si3, a coarser mesh of k-points may change the gradient by up to a quarter, or by 0.04 × 10²¹ V/m² where it is small.", "We haven't compared a gradient at Pt1 and Pt2 with measurement, so the known error doesn't cover it."]}, "run_times": {"this_property": ["r²SCAN single point with electric field gradients (20 atoms, 576 k-points, spin-polarised): 85 s on 16 vCPUs (Intel Xeon).", "r²SCAN single point with electric field gradients on a coarser k-mesh as a check (20 atoms, 288 k-points, spin-polarised): 5.0 min on 4 vCPUs (Intel Xeon).", "r²SCAN single point (20 atoms, 288 k-points, spin-polarised): 70 s on 16 vCPUs (AMD EPYC).", "Together these used 61 vCPU-minutes."]}}